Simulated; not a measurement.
{"formula": "Cd2MnS3", "space_group": "Cm", "property": "relaxed structure and formation energy", "method": {"name": "r²SCAN", "program": "dft", "known_error": "On compounds other than oxides and halides in our tests, it missed measured formation enthalpies by 0.06 eV per atom and volumes by 1.6% on average. Its competing phases and elements may have used any of our builds. Put on one zero, their energies agreed within 0.13 meV per atom in nine of ten, but about one magnetic run in fifty ended in another state."}, "notes": ["A learned potential took the relaxation's first steps, and DFT finished it. No distortion of lower symmetry was looked for, except any that an order of spins or orbitals brings, so the crystal may be unstable against one.", "The hull is built from a list of measured and predicted phases of these elements, in the same method. Most of those were relaxed by a learned potential and then loosely by DFT, which in a few left the potential's cell as it was.", "In our tests the cohesive energies of 22 transition metals missed by 0.4 eV per atom on average, and a compound carries its elements' errors in proportion.", "A label such as Cd1 counts that element's sites, in the structure's order.", "The formation energy is relative to hcp Cd, antiferromagnetic δ-Mn (lower in r²SCAN than its usual form) and orthorhombic S₈.", "Our list of phases has no other structure of this formula, so none was compared.", "The relaxed crystal is itself among the listed phases, one from the Materials Project.", "A non-collinear magnetic order, of which none was calculated, may be lower.", "Its gap is called direct or indirect in the zone of the magnetic cell, which is twice as large as the crystal's primitive cell and folds its bands.", "r²SCAN can choose the wrong magnetic order, or give one to a crystal that really has none."], "caution": "Some of these results are doubtful; see the notes after them.", "values": {"formation_energy_eV_per_atom": -0.9, "energy_above_hull_meV_per_atom": 13, "cohesive_energy_eV_per_atom": 3.27, "band_gap_eV": 1.86, "gap_is_direct": true, "least_direct_gap_eV": 1.86, "density_g_per_cm3": 4.32, "volume_Å3_per_atom": 24.09, "magnetic_order": "antiferromagnetic", "kind_of_order_is_decided_in_this_method": true, "net_moment_μB_per_formula_unit": 0.0, "dimensions_of_bonding": 3, "is_polar": true, "nearest_neighbours_Å": {"Mn–S": 2.42, "Cd–S": 2.52}, "neighbours": {"Cd1, Cd2, Cd3 and Cd4": "4 S at 2.52 to 2.56 Å [CdS₄ tetrahedron, angles 106 to 115°]", "Mn1 and Mn2": "4 S at 2.42 to 2.45 Å [MnS₄ tetrahedron, angles 107 to 114°]", "S1": "2 Mn at 2.44 Å and 2 Cd at 2.55 and 2.56 Å", "S2, S3 and S4": "1 Mn at 2.42 to 2.44 Å and 3 Cd at 2.53 to 2.55 Å", "S5": "3 Mn (2 at 2.44 and 1 at 2.45 Å) and 1 Cd at 2.56 Å", "S6": "4 Cd (2 at 2.52 and 2 at 2.53 Å)"}, "lowest_mixture_of_other_formulas": [{"formula": "CdS", "space_group": "P6_3mc", "share_of_atoms": 0.667, "formation_energy_eV_per_atom": -0.81, "structure_is_from": "the Materials Project"}, {"formula": "MnS", "space_group": "F-43m", "share_of_atoms": 0.333, "formation_energy_eV_per_atom": -1.12, "structure_is_from": "the Materials Project"}], "energy_above_that_mixture_meV_per_atom": 13}, "structure": {"cell": {"a": 15.1, "b": 4.083, "c": 9.72, "beta": 105.23}, "sites": [["Cd", "2a", 0, 0, 0], ["Cd", "2a", 0.0569, 0, 0.6052], ["Cd", "2a", 0.3316, 0, 0.6628], ["Cd", "2a", 0.6688, 0, 0.3255], ["Mn", "2a", 0.3885, 0, 0.2676], ["Mn", "2a", 0.7253, 0, 0.9408], ["S", "2a", 0.209, 0, 0.7996], ["S", "2a", 0.2699, 0, 0.3942], ["S", "2a", 0.537, 0, 0.4432], ["S", "2a", 0.6023, 0, 0.0582], ["S", "2a", 0.871, 0, 0.1257], ["S", "2a", 0.9308, 0, 0.7335]], "relaxed_in": "r²SCAN", "before_relaxation": {"source": "a calculated one from the Materials Project", "space_group": "Cm", "cell": {"a": 15.186, "b": 4.134, "c": 9.806, "beta": 105.12}, "sites": [["Cd", "2a", 0, 0, 0], ["Cd", "2a", 0.0579, 0, 0.6077], ["Cd", "2a", 0.3322, 0, 0.6631], ["Cd", "2a", 0.668, 0, 0.3282], ["Mn", "2a", 0.3887, 0, 0.2709], ["Mn", "2a", 0.7246, 0, 0.9423], ["S", "2a", 0.2097, 0, 0.8014], ["S", "2a", 0.2697, 0, 0.3945], ["S", "2a", 0.536, 0, 0.4459], ["S", "2a", 0.6029, 0, 0.06], ["S", "2a", 0.8708, 0, 0.1272], ["S", "2a", 0.9306, 0, 0.7337]]}}, "notes_on_the_results": {"notes": ["Through its 4 S, Cd1 shares corners with 7 Cd (Cd–S–Cd 107 to 110°) and 5 Mn. Through their 4 S, Cd2 and Cd4 each share corners with 8 Cd (Cd–S–Cd 104 to 110°) and 4 Mn. Through its 4 S, Cd3 shares corners with 9 Cd (Cd–S–Cd 104 to 110°) and 3 Mn. Through its 4 S, each Mn shares corners with 8 Cd and 4 Mn (Mn–S–Mn 111 to 114°).", "The MnS in the mixture lies 45 meV per atom below its usual form, which is in space group Fm-3m (COD 9008675).", "In its magnetic order, a distortion shifts atoms by up to 0.02 Å, which is averaged out in the structure that is given.", "Without a U, the gap in r²SCAN of a compound with moments on an open d shell can be several times too narrow."]}, "run_times": {"relaxation_and_ground_state": ["r²SCAN single point, 12 runs (spin-polarised): from 11 s (12 atoms, 36 k-points, light settings) to 82 s (12 atoms, 128 k-points, light settings) on 4 vCPUs, summing to 5.5 min.", "r²SCAN single point, 2 runs (spin-polarised, light settings): 3 s (24 atoms, 24 k-points) and 6 s (48 atoms, 32 k-points) on one H100 GPU.", "r²SCAN single point, 7 runs (spin-polarised): from 10 s (24 atoms, 18 k-points, light settings) to 87 s (48 atoms, 32 k-points, light settings) on 16 vCPUs (AMD EPYC), summing to 4.6 min.", "r²SCAN relaxation (12 atoms, 36 k-points, spin-polarised, 5 steps): 23 s on 4 vCPUs (Intel Xeon 6975P-C).", "r²SCAN relaxation, 2 runs (24 atoms, 18 k-points, spin-polarised, 4 steps): 22 to 24 s each on 16 vCPUs (AMD EPYC).", "r²SCAN single point with band energies, 2 runs (24 atoms, 96 k-points, spin-polarised): 83 s (bands at 29 k-points) and 5.4 min (bands at 106 k-points) on 16 vCPUs.", "Together these used 3.6 vCPU-hours and 9 s of an H100."]}}